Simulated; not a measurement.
{"formula": "CoNiSi", "space_group": "Pnma", "property": "shifts of the vibrations at Γ with pressure", "method": {"name": "harmonic modes at Γ, from force constants by displacements in r²SCAN, in cells with 2% less and more volume, with the shape and atoms relaxed, in the same magnetic order", "program": "The DFT code, with our own scripts for the modes and their slopes", "known_error": "In our only test on a metal, Sb, the slope was nearly twice the measured one, while in 14 insulators without moments, half of 62 measured slopes, all under 10 cm⁻¹ per GPa, were met within 0.4."}, "notes": ["A Grüneisen parameter is −d ln ν/d ln V, and a slope is that times the frequency over the bulk modulus, both at zero pressure and 0 K.", "In our tests, two codes' Grüneisen parameters differed by up to 0.15 for lines above 170 cm⁻¹, and mostly by up to 0.4 for those from 90 to 150, and none under 90 was compared. For a line near 90 cm⁻¹ that pressure softens fast, they were −5.9 and −4.4.", "In our tests on 20 non-magnetic metals in r²SCAN, 1.5 times the k-points along each axis changed the highest line's Grüneisen parameter by 3% or less in 18, and by 10 and 14% in the other two.", "The magnetic order lowers the symmetry, and so splits some lines. Their means are given.", "The k-points can move a metal's low modes far: in our tests a denser mesh raised one by half in one metal, and made a large imaginary one real in another.", "The remaining notes are on the crystal's structure and ground state.", "r²SCAN puts the magnetic metals Cr, Fe and Co too low in energy beside many of their compounds, so one that has been made can seem unstable, most of all where that element is among its competing phases.", "r²SCAN can give a metal moments that are too large, or that the real one lacks, and can choose the wrong order."], "caution": "Some of these results are doubtful; see the notes after them.", "structure": {"cell": {"a": 4.907, "b": 3.7, "c": 7.031}, "sites": [["Co", "4c", 0.0405, 0.25, 0.2119], ["Ni", "4c", 0.1727, 0.25, 0.561], ["Si", "4c", 0.2077, 0.25, 0.8875]], "relaxed_in": "r²SCAN", "starting_structure": "a calculated one from the Materials Project"}, "values": {"highest_mode_slope_cm-1_per_GPa": 3.3, "highest_mode_gruneisen_parameter": 1.68, "least_gruneisen_parameter_of_modes_from_50_cm-1": 1.08, "modes": [{"frequency_cm-1": 122, "symmetry": "Ag", "allowed_in": "Raman", "gruneisen_parameter": 1.2, "slope_cm-1_per_GPa": 0.7, "kinetic_energy_and_motion": "Co 57%, Ni 33%"}, {"frequency_cm-1": 139, "symmetry": "Au", "allowed_in": "neither Raman nor infrared", "gruneisen_parameter": 1.6, "slope_cm-1_per_GPa": 1.1, "kinetic_energy_and_motion": "Ni 55%, Co 30%"}, {"frequency_cm-1": 140, "symmetry": "B1u", "allowed_in": "infrared", "gruneisen_parameter": 1.2, "slope_cm-1_per_GPa": 0.8, "kinetic_energy_and_motion": "Ni 72%, Si 21%"}, {"frequency_cm-1": 154, "symmetry": "Ag", "allowed_in": "Raman", "gruneisen_parameter": 1.2, "slope_cm-1_per_GPa": 0.9, "kinetic_energy_and_motion": "Si 41%, Co 31%, Ni 28%"}, {"frequency_cm-1": 164, "symmetry": "B1g", "allowed_in": "Raman", "gruneisen_parameter": 2.0, "slope_cm-1_per_GPa": 1.6, "kinetic_energy_and_motion": "Co 81%"}, {"frequency_cm-1": 174, "symmetry": "B2g", "allowed_in": "Raman", "gruneisen_parameter": 1.08, "slope_cm-1_per_GPa": 0.9, "kinetic_energy_and_motion": "Ni 45%, Co 28%, Si 28%"}, {"frequency_cm-1": 186, "symmetry": "Ag", "allowed_in": "Raman", "gruneisen_parameter": 1.98, "slope_cm-1_per_GPa": 1.8, "kinetic_energy_and_motion": "Co 51%, Ni 43%"}, {"frequency_cm-1": 191, "symmetry": "B3u", "allowed_in": "infrared", "gruneisen_parameter": 1.59, "slope_cm-1_per_GPa": 1.5, "kinetic_energy_and_motion": "Co 87%"}, {"frequency_cm-1": 198, "symmetry": "B3g", "allowed_in": "Raman", "gruneisen_parameter": 1.54, "slope_cm-1_per_GPa": 1.5, "kinetic_energy_and_motion": "Co 75%"}, {"frequency_cm-1": 203, "symmetry": "B2g", "allowed_in": "Raman", "gruneisen_parameter": 1.78, "slope_cm-1_per_GPa": 1.7, "kinetic_energy_and_motion": "Ni 55%, Co 42%"}, {"frequency_cm-1": 206, "symmetry": "B1g", "allowed_in": "Raman", "gruneisen_parameter": 1.36, "slope_cm-1_per_GPa": 1.3, "kinetic_energy_and_motion": "Ni 72%, Si 23%"}, {"frequency_cm-1": 208, "symmetry": "B3g", "allowed_in": "Raman", "gruneisen_parameter": 1.87, "slope_cm-1_per_GPa": 1.9, "kinetic_energy_and_motion": "Ni 76%, Co 19%"}, {"frequency_cm-1": 220, "symmetry": "B3u", "allowed_in": "infrared", "gruneisen_parameter": 1.83, "slope_cm-1_per_GPa": 1.9, "kinetic_energy_and_motion": "Ni 62%, Co 26%"}, {"frequency_cm-1": 232, "symmetry": "Au", "allowed_in": "neither Raman nor infrared", "gruneisen_parameter": 1.99, "slope_cm-1_per_GPa": 2.2, "kinetic_energy_and_motion": "Co 65%, Ni 35%"}, {"frequency_cm-1": 233, "symmetry": "B2g", "allowed_in": "Raman", "gruneisen_parameter": 1.91, "slope_cm-1_per_GPa": 2.1, "kinetic_energy_and_motion": "Co 53%, Ni 46%"}, {"frequency_cm-1": 236, "symmetry": "B3u", "allowed_in": "infrared", "gruneisen_parameter": 1.47, "slope_cm-1_per_GPa": 1.7, "kinetic_energy_and_motion": "Co 40%, Ni 36%, Si 24%"}, {"frequency_cm-1": 239, "symmetry": "Ag", "allowed_in": "Raman", "gruneisen_parameter": 1.56, "slope_cm-1_per_GPa": 1.8, "kinetic_energy_and_motion": "Ni 50%, Co 34%, Si 16%"}, {"frequency_cm-1": 249, "symmetry": "B2u", "allowed_in": "infrared", "gruneisen_parameter": 2.06, "slope_cm-1_per_GPa": 2.5, "kinetic_energy_and_motion": "Ni 50%, Co 50%"}, {"frequency_cm-1": 255, "symmetry": "B1u", "allowed_in": "infrared", "gruneisen_parameter": 2.25, "slope_cm-1_per_GPa": 2.8, "kinetic_energy_and_motion": "Co 57%, Ni 37%"}, {"frequency_cm-1": 279, "symmetry": "B1u", "allowed_in": "infrared", "gruneisen_parameter": 2.06, "slope_cm-1_per_GPa": 2.8, "kinetic_energy_and_motion": "Si 79%, Ni 16%; stretches Ni–Si and Co–Si"}, {"frequency_cm-1": 283, "symmetry": "B1u", "allowed_in": "infrared", "gruneisen_parameter": 2.32, "slope_cm-1_per_GPa": 3.1, "kinetic_energy_and_motion": "Co 91%"}, {"frequency_cm-1": 285, "symmetry": "B3u", "allowed_in": "infrared", "gruneisen_parameter": 1.94, "slope_cm-1_per_GPa": 2.7, "kinetic_energy_and_motion": "Si 51%, Ni 43%; stretches Ni–Si and Co–Si"}, {"frequency_cm-1": 287, "symmetry": "B2g", "allowed_in": "Raman", "gruneisen_parameter": 1.98, "slope_cm-1_per_GPa": 2.7, "kinetic_energy_and_motion": "Co 60%, Si 24%, Ni 16%"}, {"frequency_cm-1": 309, "symmetry": "B2g", "allowed_in": "Raman", "gruneisen_parameter": 2.17, "slope_cm-1_per_GPa": 3.2, "kinetic_energy_and_motion": "Si 58%, Ni 34%; stretches Ni–Si"}, {"frequency_cm-1": 314, "symmetry": "Ag", "allowed_in": "Raman", "gruneisen_parameter": 2.11, "slope_cm-1_per_GPa": 3.2, "kinetic_energy_and_motion": "Si 50%, Co 25%, Ni 24%; stretches Ni–Si and Co–Si"}, {"frequency_cm-1": 374, "symmetry": "B3u", "allowed_in": "infrared", "gruneisen_parameter": 1.48, "slope_cm-1_per_GPa": 2.7, "kinetic_energy_and_motion": "Si 92%; stretches Ni–Si"}, {"frequency_cm-1": 384, "symmetry": "B1u", "allowed_in": "infrared", "gruneisen_parameter": 1.54, "slope_cm-1_per_GPa": 2.9, "kinetic_energy_and_motion": "Si 74%, Ni 25%; stretches Ni–Si"}, {"frequency_cm-1": 386, "symmetry": "B2g", "allowed_in": "Raman", "gruneisen_parameter": 1.42, "slope_cm-1_per_GPa": 2.6, "kinetic_energy_and_motion": "Si 87%; stretches Ni–Si and Co–Si"}, {"frequency_cm-1": 387, "symmetry": "Ag", "allowed_in": "Raman", "gruneisen_parameter": 1.54, "slope_cm-1_per_GPa": 2.9, "kinetic_energy_and_motion": "Si 77%, Ni 21%; stretches Ni–Si"}, {"frequency_cm-1": 400, "symmetry": "B2u", "allowed_in": "infrared", "gruneisen_parameter": 1.52, "slope_cm-1_per_GPa": 2.9, "kinetic_energy_and_motion": "Si 81%; stretches Co–Si"}, {"frequency_cm-1": 400, "symmetry": "Au", "allowed_in": "neither Raman nor infrared", "gruneisen_parameter": 1.53, "slope_cm-1_per_GPa": 2.9, "kinetic_energy_and_motion": "Si 86%; stretches Co–Si and Ni–Si"}, {"frequency_cm-1": 406, "symmetry": "B3g", "allowed_in": "Raman", "gruneisen_parameter": 1.54, "slope_cm-1_per_GPa": 3.0, "kinetic_energy_and_motion": "Si 81%; stretches Co–Si and Ni–Si"}, {"frequency_cm-1": 413, "symmetry": "B1g", "allowed_in": "Raman", "gruneisen_parameter": 1.68, "slope_cm-1_per_GPa": 3.3, "kinetic_energy_and_motion": "Si 71%; stretches Co–Si"}], "bulk_modulus_GPa": 208, "percent_change_of_axes_for_1_percent_of_volume": {"a": 0.44, "b": 0.27, "c": 0.28}}, "ground_state": {"method": "r²SCAN", "program": "dft", "energy_above_hull_meV_per_atom": 6, "magnetic_order": "antiferromagnetic", "kind_of_order_is_decided_in_this_method": false}, "notes_on_the_results": {"notes": ["If it's really a metal, free electrons largely hide the infrared lines.", "A separate calculation of its harmonic spectrum, by frozen waves, found no imaginary mode at its own wavevectors.", "The remaining notes are on the crystal's structure and ground state.", "The magnetic order is undecided, since the lowest states are too close to rank with confidence."]}, "run_times": {"this_property": ["r²SCAN relaxation in a fixed cell, 9 runs (24 atoms, 360 k-points, spin-polarised): from 45 s (1 step) to 1.9 min (5 steps) on 16 vCPUs (AMD EPYC), summing to 10 min.", "r²SCAN finite-difference Γ-point phonons with their ground state, 3 runs (24 atoms, 360 k-points, spin-polarised): 2.2 to 2.8 h each on 16 vCPUs (AMD EPYC), summing to 7.5 h.", "Together these used 123 vCPU-hours."]}}